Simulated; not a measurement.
{"formula": "Hf4NbIn3", "space_group": "P4/mmm", "property": "optical response and colour of a metal", "method": {"name": "r²SCAN", "program": "dft", "known_error": "In our tests on 21 metals, its reflectance near 633 nm missed the measured one by 4 percentage points in the median, but by 19 to 28 in copper, TiN and AuAl₂, and in an earlier test by 38 in VN."}, "notes": ["The spectrum is that of independent particles, without local fields or spin–orbit coupling. The free electrons' damping isn't calculated, but taken as 0.1 eV. The transitions between bands are smeared by 0.1 eV, and their lifetimes, which would smooth peaks and dips, are left out.", "A reflectance is a flat surface's at normal incidence, and the colour is that of its mirror reflection in daylight. They and ε are means over polarisations. The film is free-standing and has that mean ε, and the sunlight is AM1.5G. The sphere is far smaller than the wavelength, and a value for a range is a mean over photon energy.", "The lowest plasmon is taken as the first energy at which ε₁ rises through zero with an ε₂ under 2, or under 5 if that zero is sharp. The strongest peak of energy loss can lie far higher. Over 8 eV ε₁ often grazes zero, so the plasmon can be many eV wide, and another zero could have counted. Its energy hasn't been tested against measurement."], "values": {"unscreened_plasma_energy_of_free_electrons_eV": 3.57, "least_unscreened_plasma_energy_over_polarisations_eV": 1.23, "polarisation_of_plasmon_and_onset": "across c", "lowest_plasmon_eV": 14.87, "interband_onset_eV": null, "reflectance_percent": {"450 nm": 52, "550 nm": 53, "633 nm": 56, "650 nm": 57}, "permittivity_at_633_nm": {"ε1": 0.96, "ε2": 24}, "interband_ε2": {"0.5 eV": 48, "0.75 eV": 46, "1 eV": 33, "1.25 eV": 30, "1.5 eV": 29, "2 eV": 23, "3 eV": 18, "5 eV": 9.7}, "colour_CIELAB": {"L*": 78, "a*": 1, "b*": 1, "C*": 2}, "sunlight_absorbed_by_an_opaque_piece_percent": 42, "daylight_through_a_10_nm_film_percent": 20, "width_of_hyperbolic_range_eV": 0.07, "absorption_of_a_small_sphere_in_water_um2_per_um3": {"400 to 700 nm": 12, "700 to 1350 nm": 4.4}, "mean_interband_ε2_from_800_to_2500_nm": 36}, "structure": {"cell": {"a": 3.396, "c": 14.752}, "sites": [["Hf", "2g", 0, 0, 0.1077], ["Hf", "2g", 0, 0, 0.3677], ["Nb", "1c", 0.5, 0.5, 0], ["In", "1d", 0.5, 0.5, 0.5], ["In", "2h", 0.5, 0.5, 0.2371]], "relaxed_in": "r²SCAN", "starting_structure": "a calculated one from the Alexandria database"}, "ground_state": {"method": "r²SCAN", "program": "dft", "energy_above_hull_meV_per_atom": 69, "magnetic_order": "none"}, "notes_on_the_results": {"notes": ["The free electrons' plasma energy is 3.57 eV (4.3 across c and 1.2 along c). The plasmon is given for light polarised across c, where the crystal conducts best. That polarisation's ε₁ first rises through zero at 0.94 eV, but with an ε₂ of 36 that is too damped to count as a plasmon. The lowest zero that is sharp, or has little loss, is the plasmon at 14.87 eV.", "For light polarised across c, the ε₂ of the transitions between bands is already over 1 at 0.3 eV, the lowest energy that is looked at, so no onset is given. A clear window, in which it stays under 1 just above the plasmon, is looked for only where the plasmon lies under 5 eV.", "At 633 nm, by axis, ε is −1.7 + 23i across c and 6.2 + 24i along c. Depending on the polarisation, it reflects 57% across c and 53% along c, a contrast of 4 points.", "The absorption of a small sphere of it in water has no strong, clear peak between 0.5 and 5 eV, but rises to 54 μm² per μm³ by 5 eV. The sphere's plasmon needs ε₁ near −3.5 and a small ε₂.", "From 0.3 eV, the lowest energy that is looked at, to 0.37 eV the crystal is hyperbolic: ε₁ is negative for one polarisation and positive for another, and in both larger in size than ε₂. The loss matters least at 0.30 eV, where ε is −144 + 114i across c and 54 + 41i along c. Its upper end is set by the negative ε₁, and just beyond it ε is −79 + 82i across c."]}, "run_times": {"this_property": ["r²SCAN single point with independent-particle optics (8 atoms, 324 k-points, 162-point k-mesh for the optics, 153 bands, k·p interpolation between the k-points): 1.9 min on 4 vCPUs (Intel Xeon)."]}}